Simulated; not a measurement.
{"formula": "LiO2", "space_group": "Pbca", "property": "effective masses", "method": {"name": "r²SCAN without spin–orbit coupling or phonons, as the bare bands' conductivity masses, averaged over each edge's carriers at 300 K", "program": "The DFT code and BoltzTraP2 26.3.1", "known_error": "We have no test on magnets or on bands as narrow as its electrons', whose masses depend strongly on the functional, and whose real carriers often hop as small polarons."}, "notes": ["A carrier's mass is the harmonic mean over directions.", "The distance to the next band is the least at one k-point, among the states within 0.1 eV of the edge.", "The moments are held in their order, which a real crystal may have lost at 300 K. Another order, even of nearly the same energy, can halve or double a heavy mass.", "Values are capped at 50 mₑ. A heavier mass is only rough, and the interpolation's noise can make it far too light.", "Coordinates of k are in the reciprocal axes of the conventional cell.", "The remaining notes are on the crystal's structure and ground state.", "Where the moments lie on non-metals, the gap in r²SCAN can be far narrower than a hybrid functional's.", "r²SCAN can choose the wrong magnetic order, or give one to a crystal that really has none."], "caution": "Some of these results are doubtful; see the notes after them.", "structure": {"cell": {"a": 4.797, "b": 4.857, "c": 4.929}, "sites": [["Li", "4a", 0, 0, 0], ["O", "8c", 0.0882, 0.0932, 0.451]], "relaxed_in": "r²SCAN", "starting_structure": "a guess, made by putting other elements into another crystal's structure, and relaxing or resizing it with learned potentials"}, "values": {"electron_mass_mₑ": 8.8, "electron_masses_by_direction_mₑ": {"along c": 5.3, "along a": 10, "along b": 18}, "electron_density_of_states_mass_mₑ": 14, "effective_density_of_conduction_states_at_300_K_per_cm3": 1.4e+21, "conduction_bottom_at": "zone-boundary point k = (0.5, 0.5, 0.5)", "distance_to_the_next_conduction_band_of_its_spin_eV": 0.0, "hole_mass_mₑ": 2.7, "hole_masses_by_direction_mₑ": {"along b": 1.6, "along a": 2.1, "along c": "over 50"}, "hole_density_of_states_mass_mₑ": 4.8, "effective_density_of_valence_states_at_300_K_per_cm3": 2.7e+20, "valence_top_at": "Γ", "distance_to_the_next_valence_band_of_its_spin_eV": 0.42}, "ground_state": {"method": "r²SCAN", "program": "dft", "energy_above_hull_meV_per_atom": 79, "magnetic_order": "antiferromagnetic", "kind_of_order_is_decided_in_this_method": false}, "notes_on_the_results": {"notes": ["Two bands of one spin meet at the conduction bottom.", "Holes, whose edge lies at Γ: 1.61 mₑ along b, 2.09 along a and 76 along c, with a harmonic mean of 2.70. Their density-of-states mass, with all bands and valleys, is 4.84 mₑ. At the edge's own wavevector, the next band of its spin lies 0.47 eV lower. Among the states within 0.1 eV of the edge, that vertical distance falls to about 0.42 eV.", "HSE06 puts the valence top at zone-boundary point k = (0, 0, 0.5), so the holes' masses may differ from these.", "The gap of these bands, 0.36 eV, is well under HSE06's, 2.14, so their edges may be other states than the real ones, or have other shapes.", "The remaining notes are on the crystal's structure and ground state.", "The crystal's relaxation began in space group Pa-3 with 12 atoms in the primitive cell, and didn't keep that symmetry.", "Another structure of this formula, one from the Materials Project in space group Pnnm, lies 39 meV per atom below the crystal.", "The magnetic order is undecided, since the lowest states are too close to rank with confidence."]}, "run_times": {"this_property": ["r²SCAN single point with band energies, 5 runs (12 atoms, 432 k-points, spin-polarised): from 13 s (bands at 134 k-points) to 16 s (bands at 320 k-points) on 16 vCPUs (AMD EPYC), summing to 72 s.", "BoltzTraP2, band interpolation and Boltzmann transport (12 atoms, 8 bands, 656 irreducible k-points): 12 s on 4 vCPUs (Intel Xeon).", "Together these used 20 vCPU-minutes."]}}